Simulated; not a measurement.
{"formula": "Sr2TiNbO6", "space_group": "P4/mmm", "property": "magnetic ground state among collinear orders", "method": {"name": "r²SCAN+U (U = 1.4 eV on Ti)", "program": "dft", "known_error": "On oxides and halides with a U in our tests, it told rightly whether a magnet has a net moment or is an antiferromagnet in 158 of 184, missed measured ordered moments by 0.3 μB on average, and gave an order to 10 of 11 that really have none. Its competing phases and elements may have used any of our builds. Put on one zero, their energies agreed within 0.13 meV per atom in nine of ten, but about one magnetic run in fifty ended in another state."}, "notes": ["The moments are spins alone, and a site's is that within a sphere whose radius is about 0.4 of its atom's shortest bond.", "The polarisation is averaged over about 0.1 eV."], "caution": "Some of these results are doubtful; see the notes after them.", "structure": {"cell": {"a": 3.98, "c": 7.952}, "sites": [["Sr", "2g", 0, 0, 0.2347], ["Ti", "1c", 0.5, 0.5, 0], ["Nb", "1d", 0.5, 0.5, 0.5], ["O", "2e", 0, 0.5, 0.5], ["O", "2f", 0, 0.5, 0], ["O", "2h", 0.5, 0.5, 0.2481]], "relaxed_in": "r²SCAN+U (U = 1.4 eV on Ti)", "starting_structure": "a calculated one from the Alexandria database"}, "values": {"magnetic_order": "ferromagnetic", "kind_of_order_is_decided_in_this_method": false, "net_moment_μB_per_formula_unit": 0.26, "magnetisation_T": 0.024, "site_moments_μB": {"Ti": 0.13, "Nb": 0.04}, "spin_polarisation_at_fermi_level_percent": 11, "list_of_orders": [{"order": "parallel spins", "energy_meV_per_magnetic_atom": 0}, {"order": "no moments", "energy_meV_per_magnetic_atom": 0.2}]}, "ground_state": {"method": "r²SCAN+U", "program": "dft", "energy_above_hull_meV_per_atom": 5}, "notes_on_the_results": {"notes": ["By their coarse meshes of k-points, the list's energies can be several meV off.", "The crystal lies 5 meV per atom above another structure of this formula, one from Alexandria in space group C2/m.", "The magnetic order is undecided, since the lowest states are too close to rank with confidence. The values are for one of them. The pairs that O bridges at over 140° are Ti–O–Ti at 3.98 Å (180°).", "This is the lowest state found from ten collinear starts. The list's distances and energies, per Ti, are from rougher runs with fewer k-points, on the structure relaxed from parallel spins. With the full k-points, and relaxed only where that promised a gain, the best other state lies 3.4 meV per Ti higher.", "The electrons with a U may settle in several states, and this is the lowest that a search found in this cell.", "The crystal comes out as a metal with its U, which suits insulators: a U favours moments, and an order of charges or orbitals that would open a gap can be missed."]}}